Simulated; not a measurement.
{"formula": "Hf2ZrRu3", "space_group": "P4/mmm", "property": "electric field gradients and quadrupole couplings", "method": {"name": "r²SCAN", "program": "dft", "known_error": "In our tests on 74 crystals, 83 quadrupole couplings of various elements lay typically 10% from the measured ones, and within 25% four times in five, though small ones can be far off."}, "notes": ["Spin–orbit coupling is left out, which can move the gradients at and beside Hf. In our tests it moved some heavy elements' by next to nothing, and Bi's in Bi₂Se₃ by over half."], "caution": "Some of these results are doubtful; see the notes after them.", "structure": {"cell": {"a": 3.24, "c": 9.719}, "sites": [["Hf", "2g", 0, 0, 0.3341], ["Zr", "1a", 0, 0, 0], ["Ru", "1d", 0.5, 0.5, 0.5], ["Ru", "2h", 0.5, 0.5, 0.1688]], "relaxed_in": "r²SCAN", "starting_structure": "a calculated one from the Open Quantum Materials Database"}, "values": {"sites": null}, "ground_state": {"method": "r²SCAN", "program": "dft", "energy_above_hull_meV_per_atom": 1, "magnetic_order": "none"}, "notes_on_the_results": {"notes": ["The gradients are for atoms at rest. Vzz is the tensor's principal value of largest size, in 10²¹ V/m², and η its asymmetry. C_Q is the size of eQVzz/h, for ¹⁷⁷Hf, which has spin 7/2 and Q = +3370 mb (Stone, IAEA, INDC(NDS)-0833, 2021). A site's number counts its element's sites in the structure's order. None is given as a value, since a gradient at Hf didn't settle.", "The gradient at Hf didn't settle, since its Vzz of about −0.18 changes by 0.19 on a coarser mesh of k-points.", "Vzz at other sites: Zr +0.05, Ru1 −0.31, Ru2 +0.13. Vzz at Zr and Ru is unsure, since it changes much with the k-points.", "At another element's site that isn't called unsure, a coarser mesh of k-points may change the gradient by up to a quarter, or by 0.04 × 10²¹ V/m² where it is small."]}, "run_times": {"this_property": ["r²SCAN single point with electric field gradients (6 atoms, 3,888 k-points): 13 s on 16 vCPUs (AMD EPYC).", "r²SCAN single point with electric field gradients (6 atoms, 1,800 k-points): 26 s on 4 vCPUs (AMD EPYC).", "Together these used 5.2 vCPU-minutes."]}}